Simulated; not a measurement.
{"formula": "Ca(AsF6)2", "space_group": "P-4m2", "property": "Seebeck coefficient against doping and temperature", "of": {"carriers": "electrons"}, "method": {"name": "Boltzmann equation at a constant relaxation time, on r²SCAN's bands with spin–orbit coupling and without rVV10", "program": "The DFT code and BoltzTraP2 26.3.1", "known_error": "In our only tests with gaps over 1 eV in r²SCAN, on three oxides and TiCoSb, whose gaps reach 2.2 eV, it fell short of all 14 measured coefficients, typically by a third."}, "notes": ["BoltzTraP2 interpolated the bands from 47 k-points that symmetry leaves distinct, and misses further points near the edges by about 1 meV.", "Each mass is that of one parabolic band with as many electrons and the same conductivity or Seebeck coefficient.", "The values without an axis are for grains of all orientations side by side.", "While one sign of carrier conducts, the coefficient depends on how the relaxation time changes with energy, and not on its length. The second set of values has scattering in proportion to the density of states, which in doped crystals missed measurements by more, nearly always falling short, and sometimes had the wrong sign.", "The highest power factor is sought among the dopings of 10¹⁷ to 10²¹ per cm³ that give the coefficient the carriers' own sign, and leave the Fermi level within 0.5 eV of the gap.", "Doping only moves the Fermi level in the static crystal's bands, which is crude at 10²¹ per cm³. Phonon drag and polarons are left out, and whether the crystal can be so doped or so heated isn't calculated.", "The remaining notes are on the crystal's structure and ground state.", "The gap of a halide in r²SCAN+rVV10 is typically 25 to 35% too narrow, by our tests."], "structure": {"cell": {"a": 5.281, "c": 7.47}, "sites": [["Ca", "1a", 0, 0, 0], ["As", "2g", 0, 0.5, 0.2522], ["F", "2g", 0, 0.5, 0.0123], ["F", "2g", 0, 0.5, 0.4778], ["F", "8l", 0.2269, 0.2619, 0.2347]], "relaxed_in": "r²SCAN+rVV10", "starting_structure": "a calculated one from the Materials Project"}, "values": {"net_doping_per_cm3": [1e+18, 1e+19, 1e+20, 1e+21], "seebeck_coefficient_microvolt_per_K": {"300 K": [-471, -276, -108, -25], "600 K": [-562, -365, -179, -49], "900 K": [-615, -417, -226, -71]}, "seebeck_coefficient_with_scattering_by_density_of_states_microvolt_per_K": {"300 K": [-420, -228, -74, -6], "600 K": [-510, -314, -133, -14], "900 K": [-561, -363, -174, -27]}, "seebeck_coefficient_by_axis_microvolt_per_K": {"a": {"300 K": [-471, -276, -108, -28], "600 K": [-562, -365, -179, -55], "900 K": [-617, -419, -228, -79]}, "c": {"300 K": [-470, -276, -107, -21], "600 K": [-561, -364, -178, -36], "900 K": [-611, -413, -221, -50]}}, "conductivity_over_relaxation_time_1e18_per_ohm_m_s": {"300 K": [0.033, 0.32, 3.1, 25], "600 K": [0.031, 0.31, 3.0, 24], "900 K": [0.029, 0.29, 2.9, 23]}, "conductivity_over_relaxation_time_by_axis_1e18_per_ohm_m_s": {"a": {"300 K": [0.033, 0.33, 3.2, 26], "600 K": [0.031, 0.31, 3.1, 25], "900 K": [0.03, 0.3, 2.9, 24]}, "c": {"300 K": [0.032, 0.32, 3.0, 24], "600 K": [0.03, 0.3, 2.9, 22], "900 K": [0.028, 0.28, 2.7, 20]}}, "fermi_level_above_the_conduction_band_bottom_eV": {"300 K": [-0.08, -0.01, 0.08, 0.38], "600 K": [-0.21, -0.09, 0.06, 0.37], "900 K": [-0.36, -0.18, 0.02, 0.35]}, "conductivity_mass_in_electron_masses": {"300 K": [0.86, 0.87, 0.9, 1.1], "600 K": [0.91, 0.91, 0.94, 1.2], "900 K": [0.96, 0.97, 0.99, 1.2]}, "seebeck_mass_in_electron_masses": {"300 K": [0.84, 0.84, 0.85, 0.85], "600 K": [0.85, 0.85, 0.86, 0.83], "900 K": [0.85, 0.85, 0.86, 0.81]}, "highest_power_factor_over_relaxation_time_1e10_W_per_m_K2_s": {"300 K": 3.7, "600 K": 10, "900 K": 17}, "doping_at_that_power_factor_per_cm3": {"300 K": 6e+19, "600 K": 2e+20, "900 K": 3e+20}, "seebeck_coefficient_at_that_power_factor_microvolt_per_K": {"300 K": -136, "600 K": -138, "900 K": -148}, "gap_of_these_bands_eV": 6.39}, "ground_state": {"method": "r²SCAN+rVV10", "program": "dft", "energy_above_hull_meV_per_atom": 42, "magnetic_order": "none"}, "notes_on_the_results": {"notes": ["The bands have a gap of 6.39 eV, against a gap of 6.39 eV without spin–orbit coupling.", "Within 0.3 eV of their bottom, the conduction bands have minima at Γ (one valley).", "The remaining notes are on the crystal's structure and ground state.", "The crystal lies 42 meV per atom above another structure of this formula, one built by analogy with a form of MnAs₂F₁₂, in space group I-42d."]}, "run_times": {"this_property": ["r²SCAN single point, 2 runs (15 atoms): 9 s (75 k-points) and 12 s (245 k-points) on 4 vCPUs (AMD EPYC).", "r²SCAN single point with band energies, 2 runs (15 atoms, 75 k-points): 10 s (bands at 6 k-points) and 12 s (bands at 40 k-points) on 4 vCPUs (AMD EPYC).", "r²SCAN+SOC single point with band energies, 2 runs (15 atoms, 75 k-points): 17 s (bands at 30 k-points) and 21 s (bands at 49 k-points) on 16 vCPUs (AMD EPYC).", "BoltzTraP2, band interpolation and Boltzmann transport (15 atoms, 34 bands, 47 irreducible k-points): 10 s on 4 vCPUs (AMD EPYC).", "BoltzTraP2, band interpolation and search for valleys (15 atoms, 34 bands, 47 irreducible k-points): 2 s on 4 vCPUs (AMD EPYC).", "Together these used 14 vCPU-minutes."]}}